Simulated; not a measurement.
{"material": "A free film of brookite (Pbca) TiO2 with (001) faces, 7 layers of cations thick, at its crystal's own lattice, bare", "series": ["A free film of brookite (Pbca) TiO2 with (001) faces, at its crystal's own lattice, bare. What changes is the thickness."], "method": "Plane-wave PAW DFT in VASP 6.6.1, with static nuclei and a 600 eV cutoff, on a neutral periodic film of Ti28O56 with 14 Å of vacuum and a dipole correction. It was cut from the crystal's r²SCAN+rVV10 structure (indexed on a cell of 9.167, 5.441 and 5.123 Å at 90.0°, 90.0° and 90.0°), with a face of 5.441 × 9.167 Å at 90.0°. Energies are on a 2×1 k-mesh that is shifted off Γ. Levels are on a 2×2 one with Γ, which can miss a band's edge, and so are HSE06's energies, as differences from r²SCAN+rVV10's. One-shot HSE06 is HSE06's energy and levels on r²SCAN+rVV10's orbitals, without self-consistency. There is no vibrational energy, substrate or electrode. The learned potential PET-MAD, with an electrostatic term of ours, relaxed 503 arrangements of a face on 2 cuts of the crystal, with the inside held, and then 44 whole films. It also relaxed 4 starts made from the forms that like films take at another thickness or strain, in a smaller cell or in a like compound. With steps from PET-MAD, r²SCAN+rVV10 relaxed 5 structures, and this is the lowest that keeps the phase. The others ended +0.11, +0.58, +0.66 and +0.76 eV from it. No larger cell was searched, and no other phase unless this film or a like one fell into it. Every atom was free, with no symmetry. The other functionals' values are single points on that structure and on its crystal's. By our own marks, a film keeps its phase if at most a twentieth of its middle layers' bonds break, as few are new, and as vectors they lie within 0.35 Å of the crystal's on average. A bond that moves by over 1.2 Å counts as broken.", "known_errors": ["r²SCAN+rVV10's bare surface energies, as means over Wulff shapes, against 17 measured on oxides, nearly all by calorimetry on powders: 28% off on average (our mark is 25%), and 7 are too large in size; the changes between them are 79% off (mark 50%), and 37 of 49 go the right way. This missed our marks. The measurements disagree too: monoclinic ZrO2 has 3.45 J/m² by its heat of solution (Radha et al., 2009), and 1.93 by that of adsorbing water (Drazin and Castro, 2015).", "r²SCAN+rVV10's shifts of the outer atoms, against 18 from diffraction on TiO2, Al2O3, MgO and ZnO: 64% off on average (our mark is 40%), and 12 are too large in size; 16 of 18 have the right sign. This missed our marks.", "The crystals' ionisation energies in HSE06, one-shot or self-consistent, against 9 from photoemission on oxides and GaN: 7% off on average (our mark is 10%), and 3 are too large in size; the changes between them are 71% off (mark 50%), and 24 of 27 go the right way. This missed our marks.", "A search with twice the effort, from another seed, found a lower form, by over 0.02 J/m², in 0 of 40 bare films that keep their phase. The largest gain was 0.00 J/m², or 0% of their mean surface energy.", "The records give the forms so found, but a film with no such start may have missed as much.", "In PBEsol, Quantum ESPRESSO's energies for each area differ from VASP's by 1.1% on average, in 82 of our bare films.", "On average over the 83 of our bare TiO2 films that had both, one-shot HSE06 differs from self-consistent HSE06 by 1.2% in the energy for each area, -0.04 eV (-0.4%) in the ionisation energy and +0.40 eV (+10.1%) in the gap.", "All these functionals put the anatase, brookite and α-PbO₂-type crystals under rutile, but calorimetry has the first two 27 and 7 meV per cation over it (Ranade et al., 2002), so comparisons of TiO2's phases are biased against rutile."], "thickness_at_the_crystal's_density_nm": 1.79, "r²SCAN+rVV10_phase": "Of the 96 bonds that its middle has as cut, it has broken 0, and it has made 0 new. As vectors they lie 0.08 Å from the crystal's. The coordination there is 5.8. So it keeps its phase.", "energies": {"about": "The film's energy over that of its crystal, for the area of its two faces, so it's their mean.", "surface_energy_J_per_m2": {"r²SCAN+rVV10": 1.311, "r²SCAN": 1.027, "PBEsol": 0.907, "LDA": 1.212, "one-shot HSE06": 0.788, "spread_as_percent_of_the_main_value": 40}, "the_compound's_usual_phase": "rutile (P4₂/mnm)", "the_film's_energy_over_that_phase's_crystal_meV_per_cation": {"r²SCAN+rVV10": 275.7, "r²SCAN": 199.6, "PBEsol": 159.7, "LDA": 237.9, "one-shot HSE06": 132.5}, "its_own_crystal's_part_of_that_meV_per_cation": {"r²SCAN+rVV10": -15.8, "r²SCAN": -28.7, "PBEsol": -41.9, "LDA": -31.7, "one-shot HSE06": -42.7}}, "r²SCAN+rVV10_stress": {"about": "The film's stress beyond its crystal's, as the mean of its two faces. It's positive where a face would shrink, and x is along the cell's first axis.", "surface_stress_N_per_m": {"xx": -1.51, "yy": -1.96, "xy": -0.01}}, "levels_eV": {"the_top's_vacuum_over_the_bottom's": {"r²SCAN+rVV10": -0.01, "r²SCAN": -0.01, "PBEsol": -0.01, "LDA": -0.01}, "about_the_edges": "Against the vacuum beside each face. The film's own edges are its last filled and first empty levels, wherever in the film they lie. The crystal's edges are those of the bulk, placed by the mean potential at the middle layers' cations, so they leave out surface states and confinement.", "the_film's_own_edges": {"r²SCAN+rVV10": {"top": {"ionisation_energy": 8.58, "electron_affinity": 6.12}, "bottom": {"ionisation_energy": 8.59, "electron_affinity": 6.13}, "gap": 2.46}, "one-shot HSE06": {"top": {"ionisation_energy": 9.29, "electron_affinity": 5.28}, "bottom": {"ionisation_energy": 9.3, "electron_affinity": 5.29}, "gap": 4.01}}, "the_crystal's_edges": {"r²SCAN+rVV10": {"top": {"ionisation_energy": 8.86, "electron_affinity": 6.14}, "bottom": {"ionisation_energy": 8.87, "electron_affinity": 6.15}, "gap": 2.72}, "one-shot HSE06": {"top": {"ionisation_energy": 9.56, "electron_affinity": 5.32}, "bottom": {"ionisation_energy": 9.56, "electron_affinity": 5.32}, "gap": 4.24}}}, "r²SCAN+rVV10_structure": {"about": "Coordinations are Hoppe's effective ones, with their weighted bond lengths. An anion's charge is Bader's, with its hydrogens'. A face's anions are those down to 1.2 Å under its outer layer of cations. As cut, each layer has cations at more than one height, and the spacings are between the layers' mean heights, not between single planes.", "space_group_within_0.05_A": "P2_1/c", "its_cut_leaves_two_like_faces": true, "the_crystal": {"coordination": 5.8, "bond_A": 1.943, "bader_charge_e": 2.35, "anions": ["16 O on 3 cations at 1.96 Å, -1.18 e"]}, "layers_of_cations_from_the_top": {"coordination": [4.1, 5.2, 5.8, 5.7, 5.8, 5.2, 4.1], "bond_A": [1.84, 1.912, 1.941, 1.94, 1.941, 1.912, 1.84], "bader_charge_e": [2.27, 2.32, 2.35, 2.35, 2.35, 2.32, 2.27]}, "spacings_between_them_A": [2.57, 2.54, 2.54, 2.57], "their_changes_from_the_crystal's_percent": [12.3, 0.3, -0.8, -0.8, 0.3, 12.3], "each_face's_anions_and_any_foreign_ones_inside": {"top": ["8 O on 2 cations at 1.82 Å, -1.10 e"], "bottom": ["8 O on 2 cations at 1.82 Å, -1.10 e"]}, "cell_A": [[5.441, 0.0, 0.0], [0.0, 9.167, 0.0], [0.0, 0.0, 33.4]], "fractional_positions": {"O": "0.7169 0.2788 0.7902; 0.2169 0.2205 0.7901; 0.9747 0.5013 0.7465; 0.4752 0.9985 0.7464; 0.0579 0.7895 0.7367; 0.5577 0.7100 0.7367; 0.3153 0.2980 0.7193; 0.8153 0.2021 0.7193; 0.1533 0.9933 0.6812; 0.6538 0.5063 0.6812; 0.8852 0.7288 0.6609; 0.3853 0.7711 0.6609; 0.6156 0.2227 0.6468; 0.1158 0.2767 0.6468; 0.3426 0.4942 0.6272; 0.8426 0.0057 0.6272; 0.8455 0.5101 0.6045; 0.3453 0.9899 0.6044; 0.1066 0.7688 0.5831; 0.6064 0.7307 0.5830; 0.3939 0.2709 0.5711; 0.8937 0.2292 0.5710; 0.6485 0.0069 0.5483; 0.1485 0.4927 0.5483; 0.1479 0.9889 0.5283; 0.6479 0.5107 0.5283; 0.8845 0.7318 0.5057; 0.3846 0.7682 0.5056; 0.6143 0.2314 0.4944; 0.1145 0.2680 0.4943; 0.3511 0.4890 0.4717; 0.8511 0.0108 0.4717; 0.8506 0.5070 0.4517; 0.3506 0.9928 0.4517; 0.1054 0.7706 0.4290; 0.6052 0.7288 0.4289; 0.3927 0.2691 0.4170; 0.8925 0.2309 0.4169; 0.6538 0.0099 0.3956; 0.1536 0.4897 0.3955; 0.1565 0.9941 0.3728; 0.6565 0.5056 0.3728; 0.8833 0.7230 0.3532; 0.3835 0.7770 0.3532; 0.6138 0.2286 0.3391; 0.1139 0.2709 0.3391; 0.3454 0.4934 0.3188; 0.8458 0.0064 0.3188; 0.6837 0.7017 0.2807; 0.1837 0.7977 0.2807; 0.4415 0.2896 0.2633; 0.9413 0.2102 0.2633; 0.5241 0.0012 0.2536; 0.0246 0.4985 0.2535; 0.7822 0.7791 0.2099; 0.2823 0.7208 0.2098", "Ti": "0.9839 0.3100 0.7599; 0.4840 0.1898 0.7598; 0.8421 0.6488 0.7184; 0.3421 0.8509 0.7183; 0.4303 0.3618 0.6708; 0.9301 0.1379 0.6708; 0.5906 0.6371 0.6351; 0.0904 0.8625 0.6351; 0.0928 0.3792 0.5959; 0.5929 0.1204 0.5959; 0.3957 0.8680 0.5562; 0.8958 0.6316 0.5561; 0.9085 0.1300 0.5213; 0.4085 0.3696 0.5213; 0.5905 0.6301 0.4787; 0.0904 0.8697 0.4787; 0.1033 0.3681 0.4439; 0.6034 0.1318 0.4438; 0.4063 0.8793 0.4041; 0.9064 0.6205 0.4041; 0.9086 0.1372 0.3649; 0.4085 0.3626 0.3649; 0.5688 0.6379 0.3292; 0.0690 0.8618 0.3292; 0.6570 0.1487 0.2817; 0.1571 0.3509 0.2816; 0.5152 0.8099 0.2402; 0.0152 0.6897 0.2401"}}, "notes_on_the_results": {"doubts": ["It lies on another cut of the crystal than the one that breaks the fewest bonds, on which it ended higher or left its phase. Like films may lie on either cut, and a difference between them can be mainly due to that."]}, "run_times": ["a crystal's r²SCAN+rVV10 relaxation in VASP, with steps from PET-MAD (24 atoms): 976 s on 16 vCPUs (Intel Xeon).", "a search of the faces with the learned potential PET-MAD, 3 runs (84 atoms): 188 to 310 s each on 16 vCPUs (AMD EPYC, Intel Xeon).", "a film's r²SCAN+rVV10 relaxation in VASP, with steps from PET-MAD, 5 runs (84 atoms): 695 to 2,216 s each on 32 vCPUs (AMD EPYC, Intel Xeon).", "relaxations with the learned potential PET-MAD, 3 runs (84 atoms): 21 to 33 s each on 8 vCPUs (AMD EPYC).", "a film's single points in VASP, in r²SCAN+rVV10, r²SCAN, PBEsol and the LDA, with Bader's charges by critic2 (84 atoms): 2,724 s on 32 vCPUs (AMD EPYC).", "a film's one-shot HSE06 single point in VASP, after one in r²SCAN+rVV10 (84 atoms): 2,908 s on 32 vCPUs (AMD EPYC).", "a crystal's single points in VASP, in r²SCAN+rVV10, r²SCAN, PBEsol and the LDA, with Bader's charges by critic2, 2 runs (6 to 24 atoms): 170 to 580 s each on 8 vCPUs (AMD EPYC).", "a crystal's one-shot HSE06 single point in VASP, after one in r²SCAN+rVV10, 2 runs (24 atoms): 318 to 511 s each on 16 vCPUs (AMD EPYC).", "a crystal's single points in VASP, in r²SCAN+rVV10, r²SCAN, PBEsol and the LDA, with Bader's charges by critic2 (24 atoms): 640 s on 16 vCPUs (AMD EPYC).", "a crystal's r²SCAN+rVV10 relaxation in VASP, with steps from PET-MAD (6 atoms): 218 s on 8 vCPUs (AMD EPYC).", "a crystal's one-shot HSE06 single point in VASP, after one in r²SCAN+rVV10 (6 atoms): 351 s on 8 vCPUs (AMD EPYC)."]}